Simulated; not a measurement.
{"formula": "RhPt2Au", "space_group": "R-3m", "property": "magnetocrystalline anisotropy and orbital moments", "method": {"name": "r²SCAN with spin–orbit coupling, in the projected form, by second variation, summed by tetrahedra", "program": "dft", "known_error": "On 20 ferromagnetic metals in our tests, given their measured structures and orders, it had the measured easy direction for 16 and the anisotropy constant within a factor of two for 10, but another order can reverse its sign. r²SCAN has no unique form for spins that can tilt. On 60 random magnets with small cells, in the DFT code but with smearing, older PAW data and coarser k-meshes, the spin–orbit part in its multicollinear form, which we trust less, differed from the projected form's by a median of 21%, and had the other sign for 6. In the projected form, second variation came within 10% of self-consistent runs for 56 of the 58 of those that had both."}, "notes": ["The anisotropy field is 2K/M, the magnetic hardness is √(K/μ₀M²), and the bound on the energy product is for a coercivity as large as that field.", "With so heavy an element, second variation can be a third off a self-consistent result.", "The anisotropy is for 0 K, and includes the dipolar energy. We haven't tested the orbital moments against measurements.", "The remaining notes are on the crystal's structure and ground state.", "The magnetic orders were compared without spin–orbit coupling, which is strong on Rh, and can change which is lowest.", "r²SCAN can give a metal moments that are too large, or that the real one lacks, and can choose the wrong order."], "caution": "The crystal's structure or ground state is in some doubt; see the notes after the results.", "values": {"anisotropy_constant_MJ_per_m3": 9.02, "anisotropy_energy_meV_per_magnetic_atom": 3.5, "easy_axis": "c", "direction_is_clear_of_the_k_point_error": true, "anisotropy_field_T": 62, "magnetic_hardness_parameter": 9.15, "bound_on_the_energy_product_kJ_per_m3": 27, "spin_magnetisation_T": 0.37, "orbital_moments_μB": {"spins along c": {"Rh": 0.091, "Pt": 0.076, "Au": 0.009}, "spins along a": {"Rh": 0.03, "Pt": 0.1, "Au": 0.001}}}, "structure": {"cell": {"a": 2.794, "c": 27.654}, "sites": [["Rh", "3a", 0, 0, 0], ["Pt", "6c", 0, 0, 0.2537], ["Au", "3b", 0, 0, 0.5]], "relaxed_in": "r²SCAN", "starting_structure": "a calculated one from the Alexandria database"}, "ground_state": {"method": "r²SCAN", "program": "dft", "energy_above_hull_meV_per_atom": 48, "magnetic_order": "ferromagnetic", "kind_of_order_is_decided_in_this_method": false}, "notes_on_the_results": {"notes": ["Spin–orbit coupling is added to the collinear state by second variation. In r²SCAN the spin moments within atomic spheres are Rh 1.20, Pt 0.40 μB. The magnetic atoms are taken to be those of Rh.", "The easy axis is c. Spins at right angles to it, along a, cost 3.51 meV per magnetic atom more, so K = 9.02 MJ/m³, to within about 0.34 from the k-points and how they are summed.", "In meV per magnetic atom, the energy along a less that along c is made of +3.33 from spin–orbit coupling in second variation with smearing, +0.19 from removing the smearing and −0.01 from the dipolar fields between the atoms (without a sample's shape). Half the change in each element's spin–orbit energy is Rh −0.27, Pt +2.08, Au +0.02. That splits what two elements cause together equally between them, and would add up to the first part if second order were exact. Here the shares add up to +1.83, which is far from it, so they are at best a rough guide to which element causes the anisotropy.", "Orbital moments are means over a site's atoms, projected on orthogonalised (Löwdin) atomic orbitals, in second variation, and positive where parallel to the atom's spin.", "The dipolar part is summed over the spin density of the run without spin–orbit coupling. It leaves out each atom's field on itself, taking an atom to be all the points that lie nearest to it.", "In its projected form, r²SCAN sees the spin density only along the direction that is being tested, so a tilt of the spins away from that direction has no exchange field.", "The finest k-mesh has 5,400 points. The directions' energies are summed on it by tetrahedra, which have no smearing but converge more slowly with the k-mesh. The density, the spin and orbital moments and the elements' shares have a Gaussian smearing of 0.1 eV. The PAW data and the cutoff, of 627 eV, are the defaults of the DFT code.", "The remaining notes are on the crystal's structure and ground state.", "The magnetic order is undecided, since the lowest states are too close to rank with confidence."]}, "run_times": {"this_property": ["r²SCAN single point (4 atoms, 675 k-points, spin-polarised): 41 s on 4 vCPUs (Intel Xeon).", "NumPy and SciPy, dipolar sum over the spin density: 3 s on 4 vCPUs (Intel Xeon).", "r²SCAN single point with force-theorem magnetic anisotropy, continued from the converged state (4 atoms, 675 k-points, 5,400-point k-mesh for the non-self-consistent bands, spin-polarised): 4.8 min on 4 vCPUs (Intel Xeon).", "Together these used 22 vCPU-minutes."]}}